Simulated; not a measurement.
{"formula": "K3Np2PuS6", "space_group": "C2/m", "property": "band gap", "method": {"name": "HSE06, without phonons or spin–orbit coupling", "program": "dft", "known_error": "We have no test on such magnets, and in our tests on four magnetic dioxides of actinides HSE06 missed the measured gap by 0.3 eV on average."}, "notes": ["The least direct gap is taken within one spin.", "Spin–orbit coupling, which is left out, splits a partly filled f shell, and may change this gap markedly.", "Coordinates of k are in the reciprocal axes of the conventional cell.", "The remaining notes are on the crystal's structure and ground state.", "A partly filled 5f shell has several states in r²SCAN, and a calculation can end in one that is up to 0.1 eV per atom above the lowest, with another gap and another ranking of the magnetic orders.", "The ground state's moments on neptunium and plutonium are the spins alone, without the orbital moments that spin–orbit coupling brings. The real moments on neptunium and plutonium, and their order, may be quite different, or they may vanish.", "r²SCAN puts the filled 5f levels of neptunium and plutonium too high and the empty ones too low, so the real gap may be much wider than r²SCAN's.", "r²SCAN+rVV10 can choose the wrong magnetic order, or give one to a crystal that really has none."], "caution": "The crystal's structure or ground state is in some doubt; see the notes after the results.", "structure": {"cell": {"a": 7.175, "b": 12.407, "c": 7.635, "beta": 108.3}, "sites": [["K", "2a", 0, 0, 0], ["K", "4g", 0, 0.3333, 0], ["Np", "4h", 0, 0.1665, 0.5], ["Pu", "2d", 0, 0.5, 0.5], ["S", "4i", 0.2358, 0, 0.7076], ["S", "8j", 0.2353, 0.3335, 0.7072]], "relaxed_in": "r²SCAN+rVV10", "starting_structure": "a calculated one from the Alexandria database"}, "values": {"band_gap_eV": 1.35, "gap_type": "indirect", "valence_top_at": "Γ", "conduction_bottom_at": "zone-boundary point k = (0.5, 0.5, −0.5)", "least_direct_gap_eV": 1.64, "least_direct_gap_at": "zone-boundary point k = (0.5, 0.5, −0.5)", "band_gap_with_spin_orbit_eV": null}, "ground_state": {"method": "r²SCAN+rVV10", "program": "dft", "energy_above_hull_meV_per_atom": 0, "band_gap_eV": 0.65, "band_gap_with_spin_orbit_eV": 0.53, "magnetic_order": "ferromagnetic", "kind_of_order_is_decided_in_this_method": false}, "notes_on_the_results": {"notes": ["Both edges belong to the majority spin.", "HSE06 with spin–orbit coupling isn't set up here for magnets. The change that the coupling makes in r²SCAN+rVV10 would leave a gap of 1.23 eV, but what it does to this partly filled shell there needn't hold in HSE06.", "The remaining notes are on the crystal's structure and ground state.", "The magnetic order is undecided, since the lowest states are too close to rank with confidence.", "A run with spin–orbit coupling can settle in several states, so it was started both afresh and from the saved density of a run without the coupling. The start from the density gives the values with the coupling, since it ended 13 meV per Np or Pu atom below the fresh start, which had a gap of 0.47 eV. These starts can't rule out a still lower state. Each run that read the density was on the DFT code, and its time includes a repeat of the run that saved it."]}, "run_times": {"this_property": ["HSE06 single point with band energies (12 atoms, 3×3×3 k-mesh, bands at 9 k-points, spin-polarised): 13 min on 16 vCPUs (Intel Xeon).", "PBEsol+U single point, with its SCF unconverged (12 atoms, 8 k-points, spin-polarised): 20 s on 4 vCPUs (AMD EPYC).", "PBEsol+U single point, 2 runs (12 atoms, 8 k-points, spin-polarised): 8 to 74 s each on 4 vCPUs (AMD EPYC).", "PBEsol+U search for the lowest filling of the orbitals (12 atoms, 8 k-points, spin-polarised, light settings): 74 s on 4 vCPUs (AMD EPYC).", "HSE06 single point with band energies, with its SCF unconverged, 2 runs (12 atoms, 3×3×3 k-mesh, bands at 9 k-points, spin-polarised): 1.8 to 2.8 min each on 16 vCPUs.", "Together these used 5.0 vCPU-hours."]}}